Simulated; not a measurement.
{"formula": "Mg8Zn", "space_group": "I4/mmm", "property": "Bader charges", "method": {"name": "r²SCAN, with Bader's analysis of the density", "program": "our DFT code", "known_error": "In our tests on over 100 crystals, our DFT code's and VASP's mean charges of an element differed by 0.01 e in the median, and by about 0.3 e at most, in perchlorates, where our DFT code's match a calculation with all the electrons."}, "notes": ["Sites are numbered by element in the order of the structure's list, and are given only where an element's atoms differ by 0.05 e or more.", "A Bader charge is not an oxidation state: in a salt it's usually smaller, and in an alloy it also counts how the atoms share the space.", "Our own script averages the atoms' charges, and gives any maximum of the density on a bond between two like atoms of a non-metal or metalloid to those atoms.", "Electrons between the atoms, as in an electride, count as an atom's unless the density has a maximum there."], "values": {"mean_charges_e": {"Mg": 0.39, "Zn": -3.08}, "charges_of_unlike_sites_e": {"Mg1": 0.31, "Mg2": 0.46}, "mean_basin_volumes_Å3": {"Mg": 18.2, "Zn": 46.8}}, "structure": {"cell": {"a": 9.344, "c": 4.404}, "sites": [["Mg", "8h", 0.3385, 0.3385, 0], ["Mg", "8i", 0.3273, 0, 0], ["Zn", "2a", 0, 0, 0]], "relaxed_in": "r²SCAN", "starting_structure": "a calculated one from the Alexandria database"}, "ground_state": {"method": "r²SCAN", "program": "our DFT code", "energy_above_hull_meV_per_atom": 42, "magnetic_order": "none"}, "run_times": {"this_property": ["Our DFT code, r²SCAN single point with Bader charges (9 atoms, 648 k-points): 30 s on 4 vCPUs (AMD EPYC)."]}}